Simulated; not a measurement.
{"material": "W on AlAs(110)", "family": "semiconductors under one contact", "design": {"semiconductor": "AlAs", "face": "(110)", "contact": "W"}, "name": "W on AlAs(110)", "semiconductor": "AlAs", "semiconductor_face": "(110)", "contact": "W", "contact_structure": "bcc", "contact_space_group": "Im-3m", "spin": "none, so any magnetic order is left out", "terminating_element": null, "segregated_element": null, "method": "Periodic cells of alternating semiconductor and contact, each with two interfaces and its own orientation of the contact, which takes the strain. The learned potential PET-MAD chose each cell's endings and arrangement. Our DFT code then relaxed all but the semiconductor's middle in r²SCAN (PAW, 480 eV). A barrier joins r²SCAN's Fermi level to the bulk's HSE06 band edges through the electrostatic potential in that middle, with spin–orbit coupling in the valence edge. It and the interface energy are means of the cell's two interfaces. The interface energy is against the bulk semiconductor and the strained contact, whose strain energy is the learned potential's, at the chemical potentials given, and against the pure element for any added atoms. A relaxation has settled once its forces are under 0.12 eV/Å and the next step promises under 0.03 eV, or once they are under 0.35 eV/Å and two steps have gained under 0.03 eV.", "check_against_measurements": {"summary": "The calculated electron barriers were compared with 84 published values, for cleanly laid metals and a few silicides on 16 semiconductors, and their difference between two semiconductors under one contact was 0.42 eV off (root mean square), or 0.38 eV without two partly finished cases. Diamond, SiC, GaN and ZnO were then set aside, as their barriers had been 0.6 to 1.2 eV off in separate checks of changing the contact, and on the other eleven it was 0.30 eV off, against 0.58 eV for predicting none, with barriers that were 0.16 eV too low on average, and nearly 0.4 eV on ZnS, ZnTe and CdTe. The difference between two contacts on one III–V crystal was worse than predicting none, and so was that between two nitrides or other such compounds on Si or Ge. On Ge, counting a later comparison, six of the seven contacts that were calculated under 0.35 eV measure 0.49 to 0.60. The ordered alloys, InAs, GaSb, AlSb, AlP, BP, BAs, BeTe, CdSe, the polar faces of CdS, compound contacts on any of these but Si and Ge, hole barriers, interface energies and the effect of changing the face are unchecked.", "properties": {"electron barrier": {"bar": "missed, with an error in a change of 0.42 eV, against a bar of 0.40 and 1.50 for predicting no change, once two partly finished cases are counted", "least_change_taken_as_resolved": "0.45 eV"}}, "failed": {"a barrier's change between two contacts on one III–V crystal": "an error in a change of 0.22 eV, against a bar of 0.40 and 0.17 for predicting no change", "a barrier's change between two nitrides or other such compounds on Si or Ge": "an error in a change of 0.36 eV, against a bar of 0.40 and 0.26 for predicting no change"}}, "notes": ["arsenic's chemical potential is against its layers as r²SCAN relaxed them, which lie much further apart than in grey arsenic", "every interface is clean and at 0 K; the search lets the outer 3 to 4 Å of each crystal mix, which for a reactive metal can take up most or all of the contact, as that may be only 11 Å thick", "the search is short and can miss the lowest arrangement, and the barriers have no image lowering or band bending", "the k-mesh is shifted to leave out the zone's centre, so states at a band's very edge aren't sampled; a negative barrier means that the Fermi level lies in the band, and its size is rough", "VASP supplied the band edges' small steps from the k-mesh to the true extrema, and the spin–orbit shift"], "electron_barrier_eV": 0.58, "hole_barrier_eV": 1.42, "hse06_band_gap_eV": 1.99, "interface_energy_J_per_m2": 2.01, "values_are": "means over the cells", "cells_without_a_result": 0, "barrier_standard_error_eV": 0.07, "barrier_standard_error_is": "from the 0.14 eV by which such a contact's cells usually scatter", "chemical_potentials_against_the_elements_eV": {"Al": -0.63, "As": -0.63, "W": 0.0}, "cells": [{"contact_face": "(100)", "contact_strains_percent": [3.4, -2.5], "area_angstrom2": 91.1, "formula": "Al56As58W72", "electron_barrier_eV": 0.73, "hole_barrier_eV": 1.26, "interface_energy_J_per_m2": 1.84, "k_mesh": [4, 4, 1], "largest_force_eV_per_angstrom": 0.015, "relaxation_settled": true, "thickest_mixed_layer_angstrom": 0.0, "contact_atoms": 72, "contact_atoms_over_3.6_angstrom_from_the_semiconductors": 36, "structure_from_the_learned_potential": {"lattice_angstrom": [[8.028, 5.676, 0.0], [-8.028, 5.676, 0.0], [-0.685, -3.776, 40.826]], "species": ["W", "W", "W", "W", "W", "W", "W", "W", "W", "W", "W", "W", "W", "W", "W", "W", "W", "W", "W", "W", "W", "W", "W", "W", "W", "W", "W", "As", "As", "As", "Al", "Al", "Al", "As", "Al", "As", "Al", "Al", "Al", "As", "As", "Al", "As", "As", "As", "Al", "As", "As", "As", "Al", "Al", "Al", "Al", "Al", "Al", "Al", "As", "As", "As", "As", "Al", "As", "Al", "As", "Al", "As", "Al", "As", "Al", "As", "Al", "As", "Al", "As", "Al", "As", "Al", "As", "Al", "As", "Al", "As", "Al", "As", "Al", "As", "Al", "As", "Al", "As", "Al", "As", "Al", "As", "Al", "As", "Al", "As", "Al", "As", "Al", "As", "Al", "As", "Al", "As", "Al", "As", "Al", "As", "Al", "As", "Al", "As", "Al", "As", "As", "As", "As", "Al", "Al", "As", "Al", "Al", "Al", "Al", "Al", "Al", "As", "As", "As", "As", "As", "As", "Al", "Al", "Al", "As", "Al", "As", "As", "W", "W", "W", "W", "W", "W", "W", "W", "W", "W", "W", "W", "W", "W", "W", "W", "W", "W", "W", "W", "W", "W", "W", "W", "W", "W", "W", "W", "W", "W", "W", "W", "W", "W", "W", "W", "W", "W", "W", "W", "W", "W", "W", "W", "W"], "cartesian_positions_angstrom": [[5.465, 4.091, -19.05], [1.0, 3.46, -19.054], [2.785, 5.979, -19.05], [-6.134, 4.721, -19.046], [-1.677, 5.348, -19.05], [-4.347, 7.244, -19.048], [0.11, 7.874, -19.04], [-3.462, 2.828, -19.035], [-0.784, 0.932, -19.036], [-2.118, 7.556, -17.505], [2.326, 8.206, -17.48], [-1.231, 3.136, -17.48], [1.447, 1.255, -17.487], [3.237, 3.772, -17.463], [0.543, 5.666, -17.457], [5.019, 6.299, -17.455], [-0.32, 10.076, -17.437], [-3.908, 5.046, -17.437], [-2.532, 9.71, -15.95], [2.747, 6.039, -15.945], [0.993, 3.38, -15.936], [-6.124, 4.761, -15.917], [-1.675, 5.368, -15.92], [-3.498, 2.804, -15.906], [0.085, 7.819, -15.889], [-4.333, 7.291, -15.894], [-0.731, 0.988, -15.879], [5.014, 6.207, -14.628], [-1.286, 3.187, -14.542], [2.252, 8.192, -14.47], [-0.299, 10.098, -14.453], [3.227, 3.911, -14.435], [-3.9, 5.089, -14.425], [-2.118, 7.529, -14.377], [0.581, 5.493, -14.353], [1.582, 1.358, -14.287], [-1.846, 3.18, -12.015], [2.078, 8.657, -11.997], [-2.049, 8.372, -11.977], [-3.954, 4.427, -12.014], [3.903, 3.984, -12.015], [1.858, 2.652, -11.95], [-0.077, 9.835, -11.998], [0.214, 4.502, -11.966], [6.013, 7.126, -10.205], [3.998, 5.652, -10.158], [2.078, 7.157, -10.051], [-6.089, 6.993, -9.943], [-1.982, 7.054, -9.946], [-0.076, 11.311, -10.041], [-4.004, 5.711, -9.96], [0.086, 5.753, -9.924], [-2.004, 2.798, -8.073], [2.013, 2.846, -8.011], [2.026, 8.535, -8.01], [-2.022, 8.531, -7.997], [4.016, 4.289, -8.077], [-0.016, 9.919, -8.023], [-3.992, 4.24, -8.011], [0.005, 4.235, -8.012], [-4.014, 5.676, -6.021], [2.007, 7.095, -6.021], [0.0, 0.0, -6.021], [-2.007, 7.095, -6.021], [0.0, 5.676, -6.021], [-2.007, 1.419, -6.021], [4.014, 5.676, -6.021], [2.007, 1.419, -6.021], [-2.007, 8.514, -4.014], [-4.014, 4.257, -4.014], [2.007, 2.838, -4.014], [0.0, 9.934, -4.014], [2.007, 8.514, -4.014], [0.0, 4.257, -4.014], [-2.007, 2.838, -4.014], [4.014, 4.257, -4.014], [0.0, 0.0, -2.007], [-2.007, 7.095, -2.007], [4.014, 5.676, -2.007], [2.007, 1.419, -2.007], [-4.014, 5.676, -2.007], [2.007, 7.095, -2.007], [0.0, 5.676, -2.007], [-2.007, 1.419, -2.007], [2.007, 2.838, 0.0], [0.0, 9.934, 0.0], [-2.007, 2.838, 0.0], [4.014, 4.257, 0.0], [-2.007, 8.514, 0.0], [-4.014, 4.257, 0.0], [2.007, 8.514, 0.0], [0.0, 4.257, 0.0], [4.014, 5.676, 2.007], [2.007, 1.419, 2.007], [0.0, 5.676, 2.007], [-2.007, 1.419, 2.007], [0.0, 0.0, 2.007], [-2.007, 7.095, 2.007], [-4.014, 5.676, 2.007], [2.007, 7.095, 2.007], [-2.007, 2.838, 4.014], [4.014, 4.257, 4.014], [2.007, 8.514, 4.014], [0.0, 4.257, 4.014], [2.007, 2.838, 4.014], [0.0, 9.934, 4.014], [-2.007, 8.514, 4.014], [-4.014, 4.257, 4.014], [0.0, 5.676, 6.021], [-2.007, 1.419, 6.021], [-4.014, 5.676, 6.021], [2.007, 7.095, 6.021], [4.014, 5.676, 6.021], [2.007, 1.419, 6.021], [0.0, 0.0, 6.021], [-2.007, 7.095, 6.021], [-0.075, 4.16, 7.956], [4.03, 4.21, 7.966], [0.068, 9.98, 8.053], [-1.93, 8.593, 7.936], [2.003, 2.875, 7.97], [-4.032, 4.3, 8.159], [-2.093, 2.809, 8.034], [1.994, 8.474, 8.107], [-0.155, 5.494, 9.962], [3.963, 5.542, 9.983], [0.062, 11.49, 9.99], [-3.866, 6.002, 9.998], [-1.805, 7.333, 9.97], [5.936, 7.0, 9.991], [1.89, 6.829, 10.0], [-5.969, 7.258, 10.018], [-0.443, 4.189, 12.296], [3.89, 4.692, 12.376], [-1.435, 8.337, 12.35], [1.214, 6.765, 12.427], [2.112, 2.253, 12.424], [0.226, 11.031, 12.462], [5.717, 7.261, 12.45], [-3.309, 6.028, 12.534], [2.993, 9.048, 12.621], [-2.749, 3.829, 13.88], [1.677, 4.458, 13.894], [6.095, 4.984, 13.894], [-5.517, 5.644, 13.909], [-0.111, 1.921, 13.918], [-3.69, 8.208, 13.92], [-1.024, 6.223, 13.934], [0.73, 8.885, 13.947], [3.481, 6.877, 13.95], [5.69, 7.242, 15.441], [2.1, 2.211, 15.44], [2.999, 9.141, 15.455], [-1.477, 8.506, 15.462], [1.218, 6.615, 15.464], [-0.572, 4.098, 15.488], [-3.251, 5.978, 15.48], [0.307, 11.048, 15.486], [3.89, 4.723, 15.508], [-2.804, 3.776, 17.036], [-5.484, 5.672, 17.039], [6.115, 5.042, 17.045], [1.659, 4.412, 17.05], [-3.699, 8.192, 17.051], [-0.127, 1.889, 17.049], [0.763, 8.823, 17.052], [-1.021, 6.304, 17.055], [3.444, 6.935, 17.054], [2.994, 9.14, 18.614], [-3.254, 5.988, 18.617], [-1.466, 8.508, 18.617], [5.669, 7.251, 18.61], [-0.574, 4.095, 18.622], [1.21, 6.621, 18.617], [0.316, 11.034, 18.616], [2.102, 2.202, 18.61], [3.885, 4.726, 18.628], [3.439, 6.933, 20.218], [-2.805, 3.782, 20.199], [-1.022, 6.306, 20.218], [6.111, 5.042, 20.208], [-0.128, 1.887, 20.211], [1.655, 4.412, 20.211], [0.764, 8.826, 20.206], [-5.481, 5.676, 20.208], [-3.696, 8.195, 20.213]]}, "structure_relaxed_in_r2scan": {"lattice_angstrom": [[8.028, 5.676, 0.0], [-8.028, 5.676, 0.0], [-0.673, -3.777, 40.74]], "species": ["W", "W", "W", "W", "W", "W", "W", "W", "W", "W", "W", "W", "W", "W", "W", "W", "W", "W", "W", "W", "W", "W", "W", "W", "W", "W", "W", "As", "As", "As", "Al", "Al", "Al", "As", "Al", "As", "Al", "Al", "Al", "As", "As", "Al", "As", "As", "As", "Al", "As", "As", "As", "Al", "Al", "Al", "Al", "Al", "Al", "Al", "As", "As", "As", "As", "Al", "As", "Al", "As", "Al", "As", "Al", "As", "Al", "As", "Al", "As", "Al", "As", "Al", "As", "Al", "As", "Al", "As", "Al", "As", "Al", "As", "Al", "As", "Al", "As", "Al", "As", "Al", "As", "Al", "As", "Al", "As", "Al", "As", "Al", "As", "Al", "As", "Al", "As", "Al", "As", "Al", "As", "Al", "As", "Al", "As", "Al", "As", "Al", "As", "As", "As", "As", "Al", "Al", "As", "Al", "Al", "Al", "Al", "Al", "Al", "As", "As", "As", "As", "As", "As", "Al", "Al", "Al", "As", "Al", "As", "As", "W", "W", "W", "W", "W", "W", "W", "W", "W", "W", "W", "W", "W", "W", "W", "W", "W", "W", "W", "W", "W", "W", "W", "W", "W", "W", "W", "W", "W", "W", "W", "W", "W", "W", "W", "W", "W", "W", "W", "W", "W", "W", "W", "W", "W"], "cartesian_positions_angstrom": [[5.464, 4.091, -19.028], [1.0, 3.458, -19.017], [2.777, 5.977, -19.023], [-6.137, 4.722, -19.032], [-1.684, 5.348, -19.025], [-4.355, 7.244, -19.023], [0.103, 7.873, -19.022], [-3.468, 2.83, -19.021], [-0.786, 0.931, -19.017], [-2.122, 7.55, -17.45], [2.316, 8.205, -17.442], [-1.227, 3.138, -17.438], [1.444, 1.25, -17.434], [3.238, 3.764, -17.416], [0.542, 5.667, -17.404], [5.012, 6.301, -17.41], [-0.324, 10.073, -17.409], [-3.916, 5.04, -17.401], [-2.54, 9.731, -15.956], [2.773, 6.056, -15.938], [0.994, 3.382, -15.91], [-6.133, 4.741, -15.927], [-1.682, 5.368, -15.922], [-3.501, 2.773, -15.918], [0.084, 7.837, -15.891], [-4.346, 7.284, -15.882], [-0.764, 1.013, -15.891], [5.057, 6.164, -14.429], [-1.332, 3.184, -14.506], [2.237, 8.153, -14.406], [-0.331, 10.145, -14.421], [3.235, 3.937, -14.414], [-3.911, 5.055, -14.401], [-2.124, 7.538, -14.355], [0.613, 5.526, -14.333], [1.592, 1.342, -14.246], [-1.843, 3.169, -12.014], [2.066, 8.655, -11.972], [-2.064, 8.369, -11.97], [-3.958, 4.416, -12.016], [3.886, 3.971, -12.002], [1.84, 2.644, -11.952], [-0.092, 9.836, -12.0], [0.21, 4.517, -11.977], [6.01, 7.13, -10.192], [3.992, 5.653, -10.165], [2.07, 7.154, -10.034], [-6.097, 6.99, -9.939], [-1.986, 7.049, -9.94], [-0.084, 11.312, -10.04], [-4.011, 5.711, -9.968], [0.079, 5.747, -9.922], [-2.009, 2.801, -8.077], [2.011, 2.846, -8.019], [2.025, 8.539, -8.012], [-2.025, 8.534, -8.002], [4.011, 4.294, -8.077], [-0.018, 9.923, -8.018], [-3.995, 4.247, -8.008], [0.0, 4.237, -8.004], [-4.014, 5.676, -6.021], [2.007, 7.095, -6.021], [0.0, 0.0, -6.021], [-2.007, 7.095, -6.021], [0.0, 5.676, -6.021], [-2.007, 1.419, -6.021], [4.014, 5.676, -6.021], [2.007, 1.419, -6.021], [-2.007, 8.514, -4.014], [-4.014, 4.257, -4.014], [2.007, 2.838, -4.014], [0.0, 9.934, -4.014], [2.007, 8.514, -4.014], [0.0, 4.257, -4.014], [-2.007, 2.838, -4.014], [4.014, 4.257, -4.014], [0.0, 0.0, -2.007], [-2.007, 7.095, -2.007], [4.014, 5.676, -2.007], [2.007, 1.419, -2.007], [-4.014, 5.676, -2.007], [2.007, 7.095, -2.007], [0.0, 5.676, -2.007], [-2.007, 1.419, -2.007], [2.007, 2.838, 0.0], [0.0, 9.934, 0.0], [-2.007, 2.838, 0.0], [4.014, 4.257, 0.0], [-2.007, 8.514, 0.0], [-4.014, 4.257, 0.0], [2.007, 8.514, 0.0], [0.0, 4.257, 0.0], [4.014, 5.676, 2.007], [2.007, 1.419, 2.007], [0.0, 5.676, 2.007], [-2.007, 1.419, 2.007], [0.0, 0.0, 2.007], [-2.007, 7.095, 2.007], [-4.014, 5.676, 2.007], [2.007, 7.095, 2.007], [-2.007, 2.838, 4.014], [4.014, 4.257, 4.014], [2.007, 8.514, 4.014], [0.0, 4.257, 4.014], [2.007, 2.838, 4.014], [0.0, 9.934, 4.014], [-2.007, 8.514, 4.014], [-4.014, 4.257, 4.014], [0.0, 5.676, 6.021], [-2.007, 1.419, 6.021], [-4.014, 5.676, 6.021], [2.007, 7.095, 6.021], [4.014, 5.676, 6.021], [2.007, 1.419, 6.021], [0.0, 0.0, 6.021], [-2.007, 7.095, 6.021], [-0.077, 4.156, 7.944], [4.032, 4.209, 7.959], [0.069, 9.978, 8.04], [-1.93, 8.59, 7.941], [2.006, 2.875, 7.978], [-4.029, 4.302, 8.146], [-2.096, 2.809, 8.04], [1.995, 8.471, 8.117], [-0.161, 5.488, 9.954], [3.951, 5.543, 9.978], [0.06, 11.493, 9.97], [-3.857, 5.988, 10.0], [-1.805, 7.344, 9.981], [5.93, 7.001, 9.996], [1.879, 6.825, 9.996], [-5.963, 7.25, 10.018], [-0.41, 4.182, 12.244], [3.897, 4.704, 12.356], [-1.399, 8.363, 12.33], [1.225, 6.779, 12.412], [2.108, 2.22, 12.399], [0.23, 10.996, 12.404], [5.69, 7.304, 12.419], [-3.345, 6.026, 12.504], [3.045, 9.011, 12.42], [-2.772, 3.852, 13.887], [1.675, 4.451, 13.88], [6.106, 5.002, 13.891], [-5.508, 5.612, 13.92], [-0.113, 1.908, 13.925], [-3.69, 8.21, 13.918], [-1.019, 6.222, 13.913], [0.761, 8.899, 13.935], [3.48, 6.901, 13.957], [5.694, 7.242, 15.405], [2.103, 2.21, 15.402], [2.999, 9.144, 15.41], [-1.468, 8.511, 15.407], [1.226, 6.609, 15.41], [-0.565, 4.095, 15.435], [-3.241, 5.982, 15.434], [0.307, 11.049, 15.443], [3.9, 4.718, 15.448], [-2.795, 3.776, 17.015], [-5.476, 5.672, 17.021], [6.122, 5.038, 17.024], [1.664, 4.409, 17.017], [-3.694, 8.192, 17.023], [-0.122, 1.892, 17.031], [0.766, 8.824, 17.019], [-1.007, 6.304, 17.02], [3.454, 6.936, 17.029], [2.999, 9.142, 18.569], [-3.245, 5.985, 18.569], [-1.462, 8.507, 18.576], [5.678, 7.252, 18.574], [-0.565, 4.099, 18.579], [1.219, 6.622, 18.569], [0.322, 11.032, 18.578], [2.109, 2.203, 18.575], [3.892, 4.728, 18.579], [3.445, 6.932, 20.167], [-2.798, 3.781, 20.158], [-1.014, 6.307, 20.16], [6.123, 5.041, 20.164], [-0.121, 1.886, 20.17], [1.661, 4.41, 20.16], [0.772, 8.83, 20.164], [-5.469, 5.676, 20.164], [-3.69, 8.198, 20.174]]}}, {"contact_face": "(110)", "contact_strains_percent": [2.9, -4.0], "area_angstrom2": 91.1, "formula": "Al60As62W78", "electron_barrier_eV": 0.5, "hole_barrier_eV": 1.5, "interface_energy_J_per_m2": 2.04, "k_mesh": [4, 2, 1], "largest_force_eV_per_angstrom": 0.087, "relaxation_settled": true, "thickest_mixed_layer_angstrom": 0.0, "contact_atoms": 78, "contact_atoms_over_3.6_angstrom_from_the_semiconductors": 52, "structure_from_the_learned_potential": {"lattice_angstrom": [[4.014, 5.676, 0.0], [-12.041, 5.676, 0.0], [-5.174, 0.436, 43.929]], "species": ["W", "W", "W", "W", "W", "W", "W", "W", "W", "W", "W", "W", "W", "W", "W", "W", "W", "W", "W", "W", "W", "W", "W", "W", "W", "W", "As", "As", "As", "Al", "As", "As", "Al", "Al", "Al", "Al", "Al", "As", "Al", "As", "As", "As", "Al", "As", "As", "As", "As", "Al", "Al", "Al", "Al", "Al", "Al", "Al", "Al", "As", "As", "As", "As", "Al", "As", "Al", "As", "Al", "As", "Al", "As", "Al", "As", "Al", "As", "Al", "As", "Al", "As", "Al", "As", "Al", "As", "Al", "As", "Al", "As", "Al", "As", "Al", "As", "Al", "As", "Al", "As", "Al", "As", "Al", "As", "Al", "As", "Al", "As", "Al", "As", "Al", "As", "Al", "As", "Al", "As", "Al", "As", "Al", "As", "Al", "As", "Al", "As", "As", "As", "As", "As", "Al", "Al", "Al", "Al", "Al", "Al", "Al", "Al", "As", "As", "As", "As", "As", "As", "As", "Al", "Al", "Al", "As", "Al", "Al", "Al", "Al", "As", "Al", "As", "As", "As", "As", "W", "W", "W", "W", "W", "W", "W", "W", "W", "W", "W", "W", "W", "W", "W", "W", "W", "W", "W", "W", "W", "W", "W", "W", "W", "W", "W", "W", "W", "W", "W", "W", "W", "W", "W", "W", "W", "W", "W", "W", "W", "W", "W", "W", "W", "W", "W", "W", "W", "W", "W", "W"], "cartesian_positions_angstrom": [[-7.492, 9.667, -18.651], [2.341, 6.174, -18.641], [1.737, 3.514, -18.638], [-0.453, 5.697, -18.633], [-3.209, 5.286, -18.605], [-8.76, 4.435, -18.607], [-5.98, 4.863, -18.602], [-10.919, 6.606, -18.607], [-3.836, 2.661, -18.599], [-2.593, 7.901, -18.594], [-1.061, 3.082, -18.595], [-5.356, 7.487, -18.587], [-8.136, 7.051, -18.585], [3.428, 5.058, -16.523], [0.658, 4.577, -16.484], [-4.89, 3.771, -16.396], [-7.072, 5.961, -16.377], [-3.64, 9.033, -16.368], [1.207, 7.179, -16.366], [-9.169, 8.176, -16.362], [-1.521, 6.767, -16.332], [-4.331, 6.411, -16.326], [-6.412, 8.616, -16.303], [-2.149, 4.16, -16.301], [-9.84, 5.557, -16.295], [0.054, 2.03, -16.209], [2.038, 5.441, -14.461], [-2.094, 8.327, -14.422], [-1.68, 2.52, -14.32], [-7.369, 10.203, -14.308], [-5.958, 7.005, -14.273], [-10.329, 7.238, -14.262], [-3.69, 4.956, -14.267], [-0.621, 5.246, -14.275], [-8.277, 4.897, -14.251], [-10.095, 8.517, -12.122], [-5.993, 8.263, -12.04], [-7.946, 9.722, -12.013], [-2.029, 8.696, -11.984], [-0.022, 4.388, -12.0], [-8.162, 4.228, -11.942], [-3.975, 4.34, -11.936], [-1.968, 2.953, -11.887], [-10.082, 7.127, -10.085], [-1.99, 7.158, -10.065], [-1.95, 1.373, -10.049], [-6.032, 6.993, -9.984], [-7.984, 11.292, -10.074], [0.009, 5.746, -9.997], [-8.107, 5.694, -9.985], [-3.967, 5.722, -9.94], [-10.051, 8.516, -8.028], [-1.97, 2.819, -8.024], [-6.037, 8.5, -8.018], [-2.002, 8.54, -8.012], [-8.033, 9.919, -8.046], [0.002, 4.274, -8.039], [-8.052, 4.243, -8.024], [-3.976, 4.234, -8.014], [-8.028, 5.676, -6.021], [-6.021, 7.095, -6.021], [-4.014, 5.676, -6.021], [-2.007, 7.095, -6.021], [-12.041, 5.676, -6.021], [-10.034, 7.095, -6.021], [0.0, 5.676, -6.021], [-2.007, 1.419, -6.021], [-6.021, 8.514, -4.014], [-8.028, 4.257, -4.014], [-6.021, 2.838, -4.014], [-4.014, 4.257, -4.014], [-10.034, 8.514, -4.014], [-8.028, 9.934, -4.014], [-2.007, 2.838, -4.014], [0.0, 4.257, -4.014], [-8.028, 5.676, -2.007], [-6.021, 7.095, -2.007], [-4.014, 5.676, -2.007], [-2.007, 7.095, -2.007], [0.0, 0.0, -2.007], [-10.034, 7.095, -2.007], [0.0, 5.676, -2.007], [-2.007, 1.419, -2.007], [-6.021, 8.514, 0.0], [-8.028, 4.257, 0.0], [-6.021, 2.838, 0.0], [-4.014, 4.257, 0.0], [-10.034, 8.514, 0.0], [-8.028, 9.934, 0.0], [-2.007, 2.838, 0.0], [0.0, 4.257, 0.0], [-8.028, 5.676, 2.007], [-6.021, 7.095, 2.007], [-4.014, 5.676, 2.007], [-2.007, 7.095, 2.007], [-12.041, 5.676, 2.007], [-10.034, 7.095, 2.007], [0.0, 5.676, 2.007], [-2.007, 1.419, 2.007], [-6.021, 8.514, 4.014], [-8.028, 4.257, 4.014], [-6.021, 2.838, 4.014], [-4.014, 4.257, 4.014], [2.007, 2.838, 4.014], [-8.028, 9.934, 4.014], [-2.007, 2.838, 4.014], [0.0, 4.257, 4.014], [-8.028, 5.676, 6.021], [-6.021, 7.095, 6.021], [-4.014, 5.676, 6.021], [-2.007, 7.095, 6.021], [-12.041, 5.676, 6.021], [-10.034, 7.095, 6.021], [0.0, 5.676, 6.021], [-2.007, 1.419, 6.021], [-4.002, 4.245, 8.014], [-8.018, 4.242, 8.022], [-8.079, 9.928, 8.025], [0.02, 4.251, 8.049], [-6.046, 8.557, 7.986], [-1.989, 8.509, 8.012], [-1.992, 2.835, 8.04], [-10.053, 8.471, 8.052], [-4.03, 5.763, 9.917], [-8.01, 5.689, 9.989], [-8.109, 11.325, 10.035], [0.067, 5.655, 10.059], [-6.033, 7.12, 9.974], [-1.949, 7.042, 10.005], [-10.087, 6.977, 10.06], [-2.011, 1.487, 10.139], [-8.131, 9.725, 11.87], [-4.114, 4.433, 11.933], [-7.967, 4.206, 11.931], [-6.012, 8.546, 11.942], [-1.956, 8.492, 11.942], [-2.07, 3.098, 12.029], [0.086, 4.274, 12.111], [-10.098, 8.24, 12.144], [-8.553, 10.204, 14.193], [0.81, 5.392, 14.194], [-4.26, 5.24, 14.233], [-1.887, 7.522, 14.238], [-7.513, 4.609, 14.282], [0.344, 1.273, 14.272], [-8.931, 7.141, 14.275], [-5.934, 7.788, 14.287], [-2.56, 2.608, 14.4], [-0.084, 7.006, 16.136], [-7.708, 8.416, 16.19], [-5.658, 6.149, 16.253], [-6.19, 3.525, 16.259], [-10.496, 7.944, 16.32], [-2.897, 6.527, 16.312], [-4.933, 8.856, 16.335], [-7.132, 10.988, 16.348], [-1.227, 1.78, 16.342], [-0.674, 4.401, 16.375], [-3.417, 3.962, 16.376], [2.093, 4.841, 16.395], [-8.427, 5.744, 16.406], [-1.126, 8.11, 18.523], [-6.672, 7.264, 18.537], [-1.732, 5.506, 18.538], [-3.9, 7.682, 18.544], [0.417, 3.335, 18.572], [-8.82, 9.444, 18.58], [1.038, 5.957, 18.573], [-9.445, 6.848, 18.582], [-2.375, 2.859, 18.572], [-6.052, 9.866, 18.582], [-7.282, 4.637, 18.577], [-0.172, 0.702, 18.588], [-4.54, 5.063, 18.572], [2.124, 4.857, 20.817], [-1.273, 1.798, 20.823], [-0.048, 7.033, 20.807], [-0.66, 4.416, 20.808], [-3.442, 3.976, 20.804], [-6.22, 3.534, 20.806], [-4.981, 8.78, 20.809], [-2.823, 6.597, 20.8], [-5.6, 6.161, 20.807], [-8.371, 5.726, 20.822], [-7.133, 10.971, 20.823], [-7.755, 8.347, 20.82], [-10.535, 7.916, 20.825], [1.047, 5.953, 23.073], [-2.354, 2.887, 23.065], [-1.126, 8.122, 23.063], [-1.74, 5.504, 23.053], [-4.526, 5.063, 23.061], [-7.305, 4.624, 23.077], [-6.064, 9.871, 23.08], [-3.91, 7.685, 23.063], [-6.683, 7.252, 23.069], [-9.456, 6.819, 23.083], [-0.19, 0.71, 23.079], [-8.836, 9.442, 23.079], [0.429, 3.326, 23.072]]}, "structure_relaxed_in_r2scan": {"lattice_angstrom": [[4.014, 5.676, 0.0], [-12.041, 5.676, 0.0], [-5.167, 0.424, 43.942]], "species": ["W", "W", "W", "W", "W", "W", "W", "W", "W", "W", "W", "W", "W", "W", "W", "W", "W", "W", "W", "W", "W", "W", "W", "W", "W", "W", "As", "As", "As", "Al", "As", "As", "Al", "Al", "Al", "Al", "Al", "As", "Al", "As", "As", "As", "Al", "As", "As", "As", "As", "Al", "Al", "Al", "Al", "Al", "Al", "Al", "Al", "As", "As", "As", "As", "Al", "As", "Al", "As", "Al", "As", "Al", "As", "Al", "As", "Al", "As", "Al", "As", "Al", "As", "Al", "As", "Al", "As", "Al", "As", "Al", "As", "Al", "As", "Al", "As", "Al", "As", "Al", "As", "Al", "As", "Al", "As", "Al", "As", "Al", "As", "Al", "As", "Al", "As", "Al", "As", "Al", "As", "Al", "As", "Al", "As", "Al", "As", "Al", "As", "As", "As", "As", "As", "Al", "Al", "Al", "Al", "Al", "Al", "Al", "Al", "As", "As", "As", "As", "As", "As", "As", "Al", "Al", "Al", "As", "Al", "Al", "Al", "Al", "As", "Al", "As", "As", "As", "As", "W", "W", "W", "W", "W", "W", "W", "W", "W", "W", "W", "W", "W", "W", "W", "W", "W", "W", "W", "W", "W", "W", "W", "W", "W", "W", "W", "W", "W", "W", "W", "W", "W", "W", "W", "W", "W", "W", "W", "W", "W", "W", "W", "W", "W", "W", "W", "W", "W", "W", "W", "W"], "cartesian_positions_angstrom": [[-7.497, 9.695, -18.638], [2.345, 6.192, -18.642], [1.736, 3.551, -18.618], [-0.457, 5.721, -18.629], [-3.215, 5.306, -18.609], [-8.762, 4.458, -18.602], [-5.984, 4.886, -18.617], [-10.918, 6.636, -18.595], [-3.841, 2.682, -18.622], [-2.597, 7.924, -18.598], [-1.062, 3.116, -18.604], [-5.364, 7.51, -18.592], [-8.129, 7.086, -18.594], [3.404, 5.101, -16.485], [0.647, 4.624, -16.452], [-4.889, 3.786, -16.418], [-7.077, 5.983, -16.389], [-3.621, 9.043, -16.384], [1.205, 7.214, -16.417], [-9.179, 8.208, -16.365], [-1.534, 6.812, -16.343], [-4.348, 6.409, -16.361], [-6.416, 8.617, -16.305], [-2.15, 4.18, -16.308], [-9.826, 5.59, -16.325], [0.039, 2.053, -16.281], [2.01, 5.472, -14.409], [-2.093, 8.36, -14.408], [-1.674, 2.517, -14.343], [-7.374, 10.163, -14.319], [-5.909, 7.01, -14.275], [-10.354, 7.243, -14.292], [-3.733, 5.005, -14.265], [-0.645, 5.333, -14.262], [-8.272, 4.828, -14.274], [-10.11, 8.523, -12.15], [-5.986, 8.227, -12.042], [-7.945, 9.697, -12.005], [-2.02, 8.696, -11.976], [-0.038, 4.385, -11.998], [-8.164, 4.202, -11.932], [-3.963, 4.323, -11.931], [-1.966, 2.929, -11.909], [-10.081, 7.126, -10.09], [-1.985, 7.153, -10.048], [-1.949, 1.362, -10.045], [-6.028, 6.976, -9.965], [-7.978, 11.276, -10.087], [0.006, 5.729, -9.994], [-8.109, 5.682, -9.996], [-3.957, 5.707, -9.944], [-10.047, 8.51, -8.045], [-1.967, 2.813, -8.039], [-6.037, 8.497, -8.029], [-2.002, 8.54, -8.02], [-8.031, 9.923, -8.038], [0.006, 4.27, -8.023], [-8.052, 4.246, -8.014], [-3.971, 4.232, -8.002], [-8.028, 5.676, -6.021], [-6.021, 7.095, -6.021], [-4.014, 5.676, -6.021], [-2.007, 7.095, -6.021], [-12.041, 5.676, -6.021], [-10.034, 7.095, -6.021], [0.0, 5.676, -6.021], [-2.007, 1.419, -6.021], [-6.021, 8.514, -4.014], [-8.028, 4.257, -4.014], [-6.021, 2.838, -4.014], [-4.014, 4.257, -4.014], [-10.034, 8.514, -4.014], [-8.028, 9.934, -4.014], [-2.007, 2.838, -4.014], [0.0, 4.257, -4.014], [-8.028, 5.676, -2.007], [-6.021, 7.095, -2.007], [-4.014, 5.676, -2.007], [-2.007, 7.095, -2.007], [0.0, 0.0, -2.007], [-10.034, 7.095, -2.007], [0.0, 5.676, -2.007], [-2.007, 1.419, -2.007], [-6.021, 8.514, 0.0], [-8.028, 4.257, 0.0], [-6.021, 2.838, 0.0], [-4.014, 4.257, 0.0], [-10.034, 8.514, 0.0], [-8.028, 9.934, 0.0], [-2.007, 2.838, 0.0], [0.0, 4.257, 0.0], [-8.028, 5.676, 2.007], [-6.021, 7.095, 2.007], [-4.014, 5.676, 2.007], [-2.007, 7.095, 2.007], [-12.041, 5.676, 2.007], [-10.034, 7.095, 2.007], [0.0, 5.676, 2.007], [-2.007, 1.419, 2.007], [-6.021, 8.514, 4.014], [-8.028, 4.257, 4.014], [-6.021, 2.838, 4.014], [-4.014, 4.257, 4.014], [2.007, 2.838, 4.014], [-8.028, 9.934, 4.014], [-2.007, 2.838, 4.014], [0.0, 4.257, 4.014], [-8.028, 5.676, 6.021], [-6.021, 7.095, 6.021], [-4.014, 5.676, 6.021], [-2.007, 7.095, 6.021], [-12.041, 5.676, 6.021], [-10.034, 7.095, 6.021], [0.0, 5.676, 6.021], [-2.007, 1.419, 6.021], [-3.997, 4.251, 8.008], [-8.015, 4.245, 8.014], [-8.073, 9.93, 8.018], [0.027, 4.255, 8.037], [-6.044, 8.551, 8.002], [-1.987, 8.51, 8.023], [-1.987, 2.839, 8.046], [-10.048, 8.469, 8.062], [-4.029, 5.754, 9.933], [-8.004, 5.674, 10.002], [-8.102, 11.314, 10.042], [0.081, 5.667, 10.047], [-6.034, 7.117, 9.976], [-1.945, 7.04, 9.998], [-10.078, 6.972, 10.05], [-1.994, 1.494, 10.121], [-8.135, 9.716, 11.879], [-4.105, 4.429, 11.942], [-7.96, 4.182, 11.929], [-6.011, 8.542, 11.96], [-1.934, 8.474, 11.965], [-2.05, 3.105, 12.024], [0.117, 4.27, 12.069], [-10.1, 8.227, 12.15], [-8.528, 10.214, 14.214], [0.782, 5.311, 14.216], [-4.224, 5.245, 14.255], [-1.897, 7.524, 14.261], [-7.578, 4.567, 14.294], [0.32, 1.307, 14.264], [-8.919, 7.121, 14.276], [-5.909, 7.768, 14.299], [-2.538, 2.681, 14.396], [-0.092, 7.0, 16.177], [-7.718, 8.434, 16.231], [-5.632, 6.164, 16.281], [-6.207, 3.527, 16.273], [-10.507, 7.955, 16.33], [-2.888, 6.538, 16.356], [-4.938, 8.853, 16.351], [-7.126, 11.007, 16.355], [-1.239, 1.788, 16.346], [-0.676, 4.414, 16.373], [-3.418, 3.965, 16.383], [2.097, 4.849, 16.403], [-8.41, 5.761, 16.408], [-1.131, 8.119, 18.524], [-6.67, 7.274, 18.541], [-1.741, 5.506, 18.55], [-3.901, 7.694, 18.563], [0.409, 3.336, 18.575], [-8.824, 9.454, 18.579], [1.029, 5.961, 18.57], [-9.447, 6.856, 18.579], [-2.377, 2.87, 18.575], [-6.056, 9.886, 18.58], [-7.282, 4.647, 18.576], [-0.18, 0.711, 18.583], [-4.543, 5.07, 18.577], [2.125, 4.868, 20.822], [-1.277, 1.807, 20.833], [-0.049, 7.042, 20.82], [-0.664, 4.423, 20.822], [-3.445, 3.985, 20.814], [-6.222, 3.543, 20.824], [-4.98, 8.792, 20.815], [-2.822, 6.604, 20.814], [-5.6, 6.172, 20.821], [-8.372, 5.738, 20.825], [-7.132, 10.983, 20.829], [-7.756, 8.356, 20.828], [-10.534, 7.926, 20.834], [1.049, 5.966, 23.081], [-2.352, 2.899, 23.079], [-1.122, 8.135, 23.074], [-1.738, 5.516, 23.063], [-4.519, 5.075, 23.071], [-7.304, 4.636, 23.072], [-6.066, 9.886, 23.076], [-3.91, 7.694, 23.072], [-6.684, 7.26, 23.068], [-9.453, 6.831, 23.086], [-0.188, 0.724, 23.085], [-8.837, 9.454, 23.078], [0.436, 3.348, 23.077]]}}, {"contact_face": "(110)", "contact_strains_percent": [3.4, 3.4], "area_angstrom2": 45.6, "formula": "Al30As28W40", "electron_barrier_eV": 0.45, "hole_barrier_eV": 1.54, "interface_energy_J_per_m2": 1.96, "k_mesh": [6, 4, 1], "largest_force_eV_per_angstrom": 0.091, "relaxation_settled": true, "thickest_mixed_layer_angstrom": 0.2, "contact_atoms": 40, "contact_atoms_over_3.6_angstrom_from_the_semiconductors": 22, "structure_from_the_learned_potential": {"lattice_angstrom": [[0.0, 5.676, 0.0], [-8.028, 0.0, 0.0], [1.425, 0.283, 43.471]], "species": ["W", "W", "W", "W", "W", "W", "Al", "W", "W", "W", "W", "W", "Al", "As", "As", "Al", "Al", "As", "Al", "As", "As", "As", "Al", "Al", "Al", "Al", "As", "As", "Al", "As", "Al", "As", "Al", "As", "Al", "As", "Al", "As", "Al", "As", "Al", "As", "Al", "As", "Al", "As", "Al", "As", "Al", "As", "Al", "As", "Al", "As", "Al", "As", "As", "As", "Al", "Al", "Al", "As", "Al", "As", "As", "Al", "As", "Al", "W", "W", "W", "W", "W", "Al", "W", "W", "W", "W", "W", "W", "W", "W", "W", "W", "W", "W", "W", "W", "W", "W", "W", "W", "W", "W", "W", "W", "W", "W"], "cartesian_positions_angstrom": [[-2.424, 3.604, -18.38], [-7.804, 4.596, -18.376], [-5.158, 5.534, -18.331], [-7.809, 1.768, -18.331], [-2.499, 0.785, -18.319], [-5.117, 2.713, -18.286], [-3.668, 4.446, -16.27], [-1.126, 5.596, -16.221], [-6.577, 0.75, -16.198], [-1.094, 2.836, -16.191], [-6.456, 3.612, -16.123], [-3.817, 1.632, -16.059], [-5.006, 5.244, -14.263], [-1.996, 1.428, -14.233], [-5.638, 2.078, -14.197], [-7.893, 4.728, -14.223], [-2.018, 2.799, -12.142], [-4.001, 4.36, -12.13], [-5.931, 2.874, -11.871], [-8.011, 4.163, -11.904], [-2.033, 1.455, -10.071], [-6.001, 1.363, -9.994], [-3.984, 5.668, -10.045], [-0.034, 5.71, -10.002], [-2.006, 2.838, -8.021], [-6.016, 2.842, -8.01], [-4.005, 4.251, -8.044], [-0.003, 4.257, -8.03], [-4.014, 0.0, -6.021], [-6.021, 1.419, -6.021], [0.0, 0.0, -6.021], [-2.007, 1.419, -6.021], [-2.007, 2.838, -4.014], [-4.014, 4.257, -4.014], [-6.021, 2.838, -4.014], [0.0, 4.257, -4.014], [0.0, 0.0, -2.007], [-2.007, 1.419, -2.007], [-4.014, 0.0, -2.007], [-6.021, 1.419, -2.007], [-6.021, 2.838, 0.0], [0.0, 4.257, 0.0], [-2.007, 2.838, 0.0], [-4.014, 4.257, 0.0], [-4.014, 0.0, 2.007], [-6.021, 1.419, 2.007], [0.0, 0.0, 2.007], [-2.007, 1.419, 2.007], [-2.007, 2.838, 4.014], [-4.014, 4.257, 4.014], [-6.021, 2.838, 4.014], [0.0, 4.257, 4.014], [0.0, 0.0, 6.021], [-2.007, 1.419, 6.021], [-4.014, 0.0, 6.021], [-6.021, 1.419, 6.021], [-8.028, 4.214, 7.979], [-4.003, 4.263, 8.077], [-6.014, 2.858, 7.988], [-2.002, 2.842, 8.028], [-0.063, 5.599, 9.946], [-6.103, 1.397, 9.938], [-4.029, 5.777, 10.017], [-1.982, 1.451, 10.063], [-0.539, 4.482, 12.18], [-6.173, 2.111, 12.256], [-4.178, 5.132, 12.355], [-1.079, 1.446, 12.361], [-2.298, 4.974, 14.109], [-7.722, 3.015, 14.158], [-7.622, 5.863, 14.236], [-5.077, 3.792, 14.25], [-5.047, 1.027, 14.291], [-2.495, 2.144, 14.342], [-1.042, 3.906, 16.346], [-3.66, 5.831, 16.369], [-6.386, 4.854, 16.392], [-0.995, 1.085, 16.383], [-6.385, 2.028, 16.432], [-3.73, 3.013, 16.443], [-2.357, 4.876, 18.576], [-2.364, 2.035, 18.581], [-5.044, 1.08, 18.579], [-7.725, 5.805, 18.567], [-5.039, 3.939, 18.579], [-7.722, 2.982, 18.568], [-3.703, 5.812, 20.766], [-3.703, 2.975, 20.768], [-6.379, 2.032, 20.755], [-1.031, 1.091, 20.762], [-6.382, 4.871, 20.772], [-1.031, 3.929, 20.76], [-5.037, 1.099, 22.96], [-5.042, 3.921, 22.959], [-7.723, 2.966, 22.947], [-2.377, 2.028, 22.951], [-7.718, 5.823, 22.948], [-2.372, 4.868, 22.948]]}, "structure_relaxed_in_r2scan": {"lattice_angstrom": [[0.0, 5.676, 0.0], [-8.028, 0.0, 0.0], [1.44, 0.278, 43.47]], "species": ["W", "W", "W", "W", "W", "W", "Al", "W", "W", "W", "W", "W", "Al", "As", "As", "Al", "Al", "As", "Al", "As", "As", "As", "Al", "Al", "Al", "Al", "As", "As", "Al", "As", "Al", "As", "Al", "As", "Al", "As", "Al", "As", "Al", "As", "Al", "As", "Al", "As", "Al", "As", "Al", "As", "Al", "As", "Al", "As", "Al", "As", "Al", "As", "As", "As", "Al", "Al", "Al", "As", "Al", "As", "As", "Al", "As", "Al", "W", "W", "W", "W", "W", "Al", "W", "W", "W", "W", "W", "W", "W", "W", "W", "W", "W", "W", "W", "W", "W", "W", "W", "W", "W", "W", "W", "W", "W", "W"], "cartesian_positions_angstrom": [[-2.432, 3.611, -18.382], [-7.81, 4.605, -18.36], [-5.18, 5.551, -18.344], [-7.81, 1.77, -18.326], [-2.494, 0.786, -18.303], [-5.128, 2.722, -18.281], [-3.694, 4.516, -16.316], [-1.126, 5.616, -16.215], [-6.545, 0.719, -16.191], [-1.112, 2.868, -16.173], [-6.453, 3.595, -16.136], [-3.785, 1.698, -16.092], [-5.022, 5.262, -14.236], [-1.942, 1.444, -14.241], [-5.627, 2.078, -14.206], [-7.934, 4.656, -14.231], [-2.023, 2.779, -12.161], [-4.0, 4.353, -12.121], [-5.938, 2.875, -11.887], [-8.022, 4.15, -11.887], [-2.037, 1.451, -10.067], [-6.003, 1.363, -9.996], [-3.988, 5.662, -10.043], [-0.035, 5.708, -10.015], [-2.006, 2.836, -8.033], [-6.019, 2.841, -8.024], [-4.008, 4.25, -8.032], [-0.004, 4.263, -8.024], [-4.014, 0.0, -6.021], [-6.021, 1.419, -6.021], [0.0, 0.0, -6.021], [-2.007, 1.419, -6.021], [-2.007, 2.838, -4.014], [-4.014, 4.257, -4.014], [-6.021, 2.838, -4.014], [0.0, 4.257, -4.014], [0.0, 0.0, -2.007], [-2.007, 1.419, -2.007], [-4.014, 0.0, -2.007], [-6.021, 1.419, -2.007], [-6.021, 2.838, 0.0], [0.0, 4.257, 0.0], [-2.007, 2.838, 0.0], [-4.014, 4.257, 0.0], [-4.014, 0.0, 2.007], [-6.021, 1.419, 2.007], [0.0, 0.0, 2.007], [-2.007, 1.419, 2.007], [-2.007, 2.838, 4.014], [-4.014, 4.257, 4.014], [-6.021, 2.838, 4.014], [0.0, 4.257, 4.014], [0.0, 0.0, 6.021], [-2.007, 1.419, 6.021], [-4.014, 0.0, 6.021], [-6.021, 1.419, 6.021], [-8.026, 4.225, 7.98], [-4.005, 4.263, 8.066], [-6.017, 2.858, 7.999], [-1.994, 2.846, 8.036], [-0.074, 5.608, 9.966], [-6.115, 1.406, 9.936], [-4.046, 5.77, 10.024], [-2.002, 1.453, 10.058], [-0.569, 4.508, 12.199], [-6.115, 2.186, 12.25], [-4.229, 5.143, 12.357], [-1.045, 1.505, 12.325], [-2.359, 4.924, 14.156], [-7.728, 3.023, 14.171], [-7.656, 5.885, 14.228], [-5.048, 3.759, 14.24], [-5.052, 1.014, 14.279], [-2.479, 2.098, 14.372], [-1.028, 3.894, 16.33], [-3.666, 5.831, 16.354], [-6.383, 4.847, 16.382], [-0.973, 1.07, 16.392], [-6.382, 2.013, 16.413], [-3.723, 3.006, 16.445], [-2.348, 4.875, 18.589], [-2.358, 2.031, 18.578], [-5.036, 1.07, 18.583], [-7.717, 5.796, 18.554], [-5.041, 3.933, 18.561], [-7.708, 2.98, 18.577], [-3.698, 5.8, 20.76], [-3.695, 2.968, 20.764], [-6.373, 2.03, 20.743], [-1.021, 1.097, 20.764], [-6.375, 4.867, 20.782], [-1.025, 3.929, 20.76], [-5.031, 1.1, 22.969], [-5.038, 3.917, 22.946], [-7.707, 2.964, 22.964], [-2.369, 2.022, 22.936], [-7.711, 5.825, 22.943], [-2.361, 4.863, 22.946]]}}, {"contact_face": "(100)", "contact_strains_percent": [3.4, -2.5], "area_angstrom2": 91.1, "formula": "Al51As51W72", "electron_barrier_eV": 0.62, "hole_barrier_eV": 1.37, "interface_energy_J_per_m2": 2.19, "rough_electron_barriers_at_the_semiconductors_upper_and_lower_faces_from_the_field_in_its_middle_eV": [0.71, 0.54], "k_mesh": [4, 2, 1], "largest_force_eV_per_angstrom": 0.158, "relaxation_settled": true, "thickest_mixed_layer_angstrom": 0.0, "contact_atoms": 72, "contact_atoms_over_3.6_angstrom_from_the_semiconductors": 42, "structure_from_the_learned_potential": {"lattice_angstrom": [[4.014, 5.676, 0.0], [-12.041, 5.676, 0.0], [3.99, -4.171, 37.607]], "species": ["W", "W", "W", "W", "W", "W", "W", "W", "W", "W", "W", "W", "W", "W", "W", "W", "W", "W", "W", "W", "W", "W", "W", "W", "W", "W", "W", "As", "As", "Al", "Al", "Al", "As", "Al", "As", "As", "As", "Al", "Al", "Al", "Al", "Al", "Al", "As", "As", "As", "As", "Al", "As", "Al", "As", "Al", "As", "Al", "As", "Al", "As", "Al", "As", "Al", "As", "Al", "As", "Al", "As", "Al", "As", "Al", "As", "Al", "As", "Al", "As", "Al", "As", "Al", "As", "Al", "As", "Al", "As", "Al", "As", "Al", "As", "Al", "As", "Al", "As", "Al", "As", "Al", "As", "Al", "As", "Al", "As", "Al", "As", "Al", "As", "Al", "As", "As", "Al", "As", "As", "As", "Al", "Al", "Al", "Al", "As", "Al", "Al", "Al", "As", "As", "As", "As", "Al", "As", "As", "Al", "Al", "Al", "As", "Al", "As", "W", "W", "W", "W", "W", "W", "W", "W", "W", "W", "W", "W", "W", "W", "W", "W", "W", "W", "W", "W", "W", "W", "W", "W", "W", "W", "W", "W", "W", "W", "W", "W", "W", "W", "W", "W", "W", "W", "W", "W", "W", "W", "W", "W", "W"], "cartesian_positions_angstrom": [[-4.414, 9.553, -15.692], [-7.52, 10.194, -15.691], [-5.309, 3.232, -15.658], [-4.867, 6.392, -15.682], [0.956, 2.002, -15.658], [-2.184, 2.619, -15.64], [1.39, 5.148, -15.636], [-1.742, 5.755, -15.641], [-7.965, 7.052, -15.652], [-0.816, 0.759, -14.067], [-3.137, 7.592, -14.102], [-9.701, 5.798, -14.069], [-3.549, 4.494, -14.049], [-9.324, 8.932, -14.037], [-0.379, 3.904, -14.025], [-6.598, 5.168, -14.08], [-6.197, 8.287, -14.05], [0.016, 7.028, -14.022], [-7.501, 10.276, -12.673], [-4.267, 9.611, -12.645], [-5.552, 3.071, -12.515], [-2.195, 2.581, -12.516], [0.988, 1.94, -12.503], [-1.752, 5.795, -12.462], [-4.941, 6.437, -12.51], [1.456, 5.293, -12.444], [-7.925, 6.958, -12.401], [-3.69, 4.32, -11.422], [-0.32, 3.794, -11.363], [-9.173, 9.054, -11.221], [-6.143, 8.712, -11.186], [-8.059, 11.356, -10.332], [-1.888, 7.445, -10.188], [-8.306, 5.079, -10.278], [-2.053, 1.402, -10.175], [-9.922, 7.03, -10.048], [-6.246, 6.68, -9.913], [-0.067, 5.805, -9.879], [-3.864, 6.074, -9.764], [-6.094, 8.485, -8.032], [-2.002, 2.801, -8.048], [-9.958, 8.551, -8.02], [-1.97, 8.599, -7.975], [-8.004, 10.035, -8.118], [-8.075, 4.181, -8.003], [0.002, 4.221, -8.009], [-3.949, 4.312, -8.014], [-8.028, 5.676, -6.021], [-6.021, 7.095, -6.021], [-4.014, 5.676, -6.021], [-2.007, 7.095, -6.021], [-12.041, 5.676, -6.021], [-10.034, 7.095, -6.021], [0.0, 5.676, -6.021], [-2.007, 1.419, -6.021], [-6.021, 8.514, -4.014], [-8.028, 4.257, -4.014], [-6.021, 2.838, -4.014], [-4.014, 4.257, -4.014], [-10.034, 8.514, -4.014], [-8.028, 9.934, -4.014], [-2.007, 2.838, -4.014], [0.0, 4.257, -4.014], [-8.028, 5.676, -2.007], [-6.021, 7.095, -2.007], [-4.014, 5.676, -2.007], [-2.007, 7.095, -2.007], [0.0, 0.0, -2.007], [-10.034, 7.095, -2.007], [0.0, 5.676, -2.007], [-2.007, 1.419, -2.007], [-6.021, 8.514, 0.0], [-8.028, 4.257, 0.0], [-6.021, 2.838, 0.0], [-4.014, 4.257, 0.0], [-10.034, 8.514, 0.0], [-8.028, 9.934, 0.0], [-2.007, 2.838, 0.0], [0.0, 4.257, 0.0], [-8.028, 5.676, 2.007], [-6.021, 7.095, 2.007], [-4.014, 5.676, 2.007], [-2.007, 7.095, 2.007], [-12.041, 5.676, 2.007], [-10.034, 7.095, 2.007], [0.0, 5.676, 2.007], [-2.007, 1.419, 2.007], [-6.021, 8.514, 4.014], [-8.028, 4.257, 4.014], [-6.021, 2.838, 4.014], [-4.014, 4.257, 4.014], [2.007, 2.838, 4.014], [-8.028, 9.934, 4.014], [-2.007, 2.838, 4.014], [0.0, 4.257, 4.014], [-8.028, 5.676, 6.021], [-6.021, 7.095, 6.021], [-4.014, 5.676, 6.021], [-2.007, 7.095, 6.021], [-12.041, 5.676, 6.021], [-10.034, 7.095, 6.021], [0.0, 5.676, 6.021], [-2.007, 1.419, 6.021], [-8.089, 4.139, 7.89], [-1.964, 8.63, 7.874], [-8.086, 9.896, 8.06], [-3.954, 4.289, 8.075], [0.052, 4.325, 8.121], [-1.931, 2.868, 8.056], [-6.11, 8.466, 8.049], [-10.071, 8.467, 8.078], [-8.1, 5.592, 9.771], [-1.973, 7.197, 9.769], [-3.989, 5.845, 9.997], [-8.173, 11.274, 10.091], [0.064, 5.877, 10.079], [-10.085, 6.949, 10.047], [-6.139, 7.001, 10.046], [-1.895, 1.614, 10.178], [-7.948, 4.314, 11.887], [-2.297, 8.243, 11.894], [2.946, 4.675, 12.444], [-0.377, 5.209, 12.493], [-6.753, 6.953, 12.528], [-9.846, 7.281, 12.532], [-0.837, 2.181, 12.559], [-3.666, 5.953, 12.6], [-6.298, 9.853, 12.749], [-3.922, 2.79, 12.803], [-2.202, 4.156, 14.034], [0.96, 3.562, 14.034], [-4.765, 7.922, 14.054], [1.342, 6.521, 14.038], [-5.376, 4.687, 14.062], [-1.701, 7.056, 14.087], [-8.061, 8.584, 14.125], [-8.432, 5.456, 14.142], [-11.614, 6.03, 14.137], [-6.623, 6.656, 15.589], [-0.861, 2.23, 15.595], [-3.097, 9.148, 15.633], [-6.204, 9.814, 15.636], [-4.002, 2.841, 15.61], [-3.583, 5.978, 15.618], [-9.774, 7.291, 15.662], [2.705, 4.751, 15.685], [-0.397, 5.352, 15.677], [-2.215, 4.101, 17.198], [-4.873, 7.909, 17.214], [1.37, 6.642, 17.206], [-1.757, 7.266, 17.207], [0.916, 3.477, 17.219], [-5.332, 4.744, 17.213], [-7.987, 8.535, 17.241], [-8.44, 5.386, 17.241], [-11.563, 6.015, 17.243], [-0.869, 2.224, 18.776], [2.707, 4.748, 18.801], [-9.782, 7.271, 18.802], [-3.988, 2.856, 18.775], [-0.422, 5.376, 18.781], [-3.092, 9.166, 18.789], [-3.544, 6.009, 18.771], [-6.21, 9.795, 18.801], [-6.657, 6.645, 18.784], [-2.206, 4.123, 20.371], [1.363, 6.639, 20.369], [0.914, 3.481, 20.374], [-5.322, 4.758, 20.386], [-1.754, 7.28, 20.372], [-8.442, 5.385, 20.403], [-4.875, 7.91, 20.388], [-11.571, 6.004, 20.394], [-8.0, 8.532, 20.402]]}, "structure_relaxed_in_r2scan": {"lattice_angstrom": [[4.014, 5.676, 0.0], [-12.041, 5.676, 0.0], [4.035, -4.184, 37.586]], "species": ["W", "W", "W", "W", "W", "W", "W", "W", "W", "W", "W", "W", "W", "W", "W", "W", "W", "W", "W", "W", "W", "W", "W", "W", "W", "W", "W", "As", "As", "Al", "Al", "Al", "As", "Al", "As", "As", "As", "Al", "Al", "Al", "Al", "Al", "Al", "As", "As", "As", "As", "Al", "As", "Al", "As", "Al", "As", "Al", "As", "Al", "As", "Al", "As", "Al", "As", "Al", "As", "Al", "As", "Al", "As", "Al", "As", "Al", "As", "Al", "As", "Al", "As", "Al", "As", "Al", "As", "Al", "As", "Al", "As", "Al", "As", "Al", "As", "Al", "As", "Al", "As", "Al", "As", "Al", "As", "Al", "As", "Al", "As", "Al", "As", "Al", "As", "As", "Al", "As", "As", "As", "Al", "Al", "Al", "Al", "As", "Al", "Al", "Al", "As", "As", "As", "As", "Al", "As", "As", "Al", "Al", "Al", "As", "Al", "As", "W", "W", "W", "W", "W", "W", "W", "W", "W", "W", "W", "W", "W", "W", "W", "W", "W", "W", "W", "W", "W", "W", "W", "W", "W", "W", "W", "W", "W", "W", "W", "W", "W", "W", "W", "W", "W", "W", "W", "W", "W", "W", "W", "W", "W"], "cartesian_positions_angstrom": [[-4.478, 9.583, -15.699], [-7.589, 10.218, -15.712], [-5.38, 3.25, -15.65], [-4.93, 6.418, -15.715], [0.892, 2.02, -15.679], [-2.249, 2.641, -15.65], [1.329, 5.173, -15.658], [-1.803, 5.775, -15.643], [-8.028, 7.074, -15.682], [-0.881, 0.766, -14.103], [-3.196, 7.621, -14.118], [-9.778, 5.812, -14.11], [-3.618, 4.519, -14.051], [-9.391, 8.944, -14.057], [-0.438, 3.918, -14.02], [-6.663, 5.202, -14.107], [-6.266, 8.31, -14.072], [-0.029, 7.042, -14.051], [-7.569, 10.32, -12.685], [-4.282, 9.633, -12.642], [-5.688, 3.068, -12.459], [-2.242, 2.573, -12.524], [0.927, 1.954, -12.522], [-1.814, 5.826, -12.472], [-4.973, 6.464, -12.518], [1.377, 5.314, -12.492], [-8.053, 6.975, -12.456], [-3.77, 4.302, -11.454], [-0.357, 3.807, -11.344], [-9.226, 9.11, -11.24], [-6.224, 8.743, -11.24], [-7.987, 11.381, -10.336], [-1.899, 7.433, -10.168], [-8.126, 5.046, -10.317], [-2.051, 1.371, -10.187], [-9.832, 7.044, -10.104], [-6.184, 6.733, -9.938], [-0.085, 5.784, -9.889], [-3.844, 6.026, -9.785], [-6.067, 8.488, -8.034], [-2.014, 2.769, -8.076], [-9.94, 8.549, -8.052], [-1.969, 8.589, -7.981], [-7.989, 10.046, -8.102], [-8.057, 4.199, -8.001], [-0.0, 4.207, -7.997], [-3.943, 4.303, -8.004], [-8.028, 5.676, -6.021], [-6.021, 7.095, -6.021], [-4.014, 5.676, -6.021], [-2.007, 7.095, -6.021], [-12.041, 5.676, -6.021], [-10.034, 7.095, -6.021], [0.0, 5.676, -6.021], [-2.007, 1.419, -6.021], [-6.021, 8.514, -4.014], [-8.028, 4.257, -4.014], [-6.021, 2.838, -4.014], [-4.014, 4.257, -4.014], [-10.034, 8.514, -4.014], [-8.028, 9.934, -4.014], [-2.007, 2.838, -4.014], [0.0, 4.257, -4.014], [-8.028, 5.676, -2.007], [-6.021, 7.095, -2.007], [-4.014, 5.676, -2.007], [-2.007, 7.095, -2.007], [0.0, 0.0, -2.007], [-10.034, 7.095, -2.007], [0.0, 5.676, -2.007], [-2.007, 1.419, -2.007], [-6.021, 8.514, 0.0], [-8.028, 4.257, 0.0], [-6.021, 2.838, 0.0], [-4.014, 4.257, 0.0], [-10.034, 8.514, 0.0], [-8.028, 9.934, 0.0], [-2.007, 2.838, 0.0], [0.0, 4.257, 0.0], [-8.028, 5.676, 2.007], [-6.021, 7.095, 2.007], [-4.014, 5.676, 2.007], [-2.007, 7.095, 2.007], [-12.041, 5.676, 2.007], [-10.034, 7.095, 2.007], [0.0, 5.676, 2.007], [-2.007, 1.419, 2.007], [-6.021, 8.514, 4.014], [-8.028, 4.257, 4.014], [-6.021, 2.838, 4.014], [-4.014, 4.257, 4.014], [2.007, 2.838, 4.014], [-8.028, 9.934, 4.014], [-2.007, 2.838, 4.014], [0.0, 4.257, 4.014], [-8.028, 5.676, 6.021], [-6.021, 7.095, 6.021], [-4.014, 5.676, 6.021], [-2.007, 7.095, 6.021], [-12.041, 5.676, 6.021], [-10.034, 7.095, 6.021], [0.0, 5.676, 6.021], [-2.007, 1.419, 6.021], [-8.08, 4.136, 7.884], [-1.954, 8.622, 7.89], [-8.06, 9.894, 8.034], [-3.944, 4.29, 8.069], [0.057, 4.323, 8.111], [-1.926, 2.858, 8.073], [-6.097, 8.455, 8.065], [-10.056, 8.479, 8.077], [-8.094, 5.614, 9.751], [-1.959, 7.168, 9.77], [-3.98, 5.825, 10.017], [-8.088, 11.249, 10.078], [0.092, 5.858, 10.088], [-10.059, 6.993, 10.05], [-6.124, 7.006, 10.067], [-1.85, 1.566, 10.163], [-7.94, 4.326, 11.859], [-2.24, 8.324, 11.85], [3.052, 4.588, 12.333], [-0.366, 5.19, 12.478], [-6.762, 6.942, 12.539], [-9.863, 7.286, 12.542], [-0.86, 2.213, 12.536], [-3.674, 6.002, 12.613], [-6.343, 9.856, 12.658], [-3.881, 2.84, 12.63], [-2.219, 4.184, 14.039], [0.945, 3.586, 14.022], [-4.805, 7.945, 14.047], [1.285, 6.595, 14.059], [-5.403, 4.669, 14.029], [-1.707, 7.1, 14.029], [-8.07, 8.59, 14.109], [-8.45, 5.448, 14.098], [-11.648, 6.038, 14.109], [-6.659, 6.682, 15.559], [-0.88, 2.239, 15.553], [-3.125, 9.18, 15.602], [-6.237, 9.837, 15.588], [-4.021, 2.856, 15.538], [-3.598, 6.003, 15.563], [-9.81, 7.296, 15.602], [2.662, 4.77, 15.636], [-0.426, 5.374, 15.635], [-2.24, 4.122, 17.179], [-4.9, 7.923, 17.192], [1.345, 6.656, 17.19], [-1.787, 7.285, 17.17], [0.897, 3.494, 17.187], [-5.354, 4.763, 17.183], [-8.013, 8.544, 17.208], [-8.462, 5.401, 17.21], [-11.587, 6.024, 17.222], [-0.892, 2.238, 18.734], [2.685, 4.759, 18.765], [-9.803, 7.289, 18.77], [-4.014, 2.872, 18.728], [-0.441, 5.391, 18.74], [-3.111, 9.179, 18.752], [-3.565, 6.024, 18.726], [-6.229, 9.808, 18.762], [-6.681, 6.656, 18.752], [-2.224, 4.135, 20.33], [1.337, 6.654, 20.331], [0.901, 3.492, 20.328], [-5.343, 4.769, 20.345], [-1.78, 7.292, 20.324], [-8.467, 5.394, 20.378], [-4.898, 7.92, 20.349], [-11.595, 6.018, 20.374], [-8.017, 8.542, 20.36]]}}], "notes_on_the_results": {"notes": ["the chemical potentials given are in the middle of the range that the two crystals allow; the search could add or remove atoms at those, as if from a reservoir, and the interface energy includes what that gained; had the two crystals been their only source, with pure elements left over, the same cells would give about 2.1 J/m², or less if those elements reacted in turn"]}, "run_times": ["structure search with the learned potential PET-MAD, 5 runs (98 to 200 atoms): 345 to 601 s each on 16 vCPUs (Intel Xeon).", "r²SCAN relaxation in our DFT code, 4 runs (98 to 200 atoms): 90 to 580 s each on 16 vCPUs (AMD EPYC, Intel Xeon).", "r²SCAN single point in our DFT code (186 atoms): 630 s on 60 vCPUs (AMD EPYC).", "r²SCAN single point in our DFT code (200 atoms): 187 s on 60 vCPUs (AMD EPYC).", "r²SCAN single point in our DFT code, 2 runs (98 to 174 atoms): 137 to 389 s each on 16 vCPUs (AMD EPYC)."]}